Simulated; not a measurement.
{"formula": "PbF2", "space_group": "Fm-3m", "property": "the optical frequencies, with the atoms that move in each", "method": {"name": "lattice dynamics at Γ, starting from the crystal as relaxed in rVV10", "program": "VASP 6.6.1", "run_in": "rVV10", "as_run": ["VASP calculated the vibrations at Γ from displacements in rVV10, for the relaxed crystal."], "in_general": "The harmonic frequencies at the zone centre of the primitive cell are calculated in the ground state's own method and magnetic order, for a metal or an insulator. They leave out the longitudinal shift, anharmonicity and the rest of the zone, so they can't show that a crystal is stable. Against 15 or more crystals' measurements, r²SCAN's and HSE06's highest frequency was typically 2 or 3% off, more if soft. Our DFT code gives the force constants, or VASP the forces on displaced atoms, from which our own scripts take them. The scripts impose the crystal's symmetry and the acoustic sum rule, and find the modes."}, "notes": ["VASP calculated the vibrations at Γ from displacements in rVV10, for the relaxed crystal."], "values": {"lowest_optical_vibration_at_Γ_in_cm⁻¹": 121, "highest_vibration_at_Γ_without_the_longitudinal_shift_in_cm⁻¹": 249}, "structure": {"cell": {"a": 5.976}, "sites": [["Pb", "4a", 0, 0, 0], ["F", "8c", 0.25, 0.25, 0.25]], "relaxed_in": "rVV10", "starting_structure": "a measured one from the Crystallography Open Database"}, "notes_on_the_results": {"notes": ["Optical vibrations at Γ in cm⁻¹, each with the element that has the largest share of its kinetic energy: 121 (×3, 85% F), 249 (×3, 100% F). In a polar crystal these are the transverse frequencies.", "Each element's frequency in cm⁻¹, if one of its atoms moved in every primitive cell, all in step, with the other atoms held, as a root mean square over sites and directions: Pb 48 and F 193. The root mean square of all the frequencies at Γ, with the three acoustic ones as zero, is 160 cm⁻¹."]}, "run_times": {"this_calculation": ["VASP, rVV10 forces in one displaced cell for Γ phonons, 2 runs (3 atoms, 6×6×6 k-mesh): 26 to 32 s each on 16 vCPUs."]}}